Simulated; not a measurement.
{"formula": "RaPb3Br8", "space_group": "Pm-3m", "property": "refractive index and optical absorption", "method": {"name": "r²SCAN with spin–orbit coupling, by independent particles, with the shift that would give HSE06's gap without the coupling, and without excitons, local fields or phonons", "program": "dft", "known_error": "In our tests it missed 15 measured gaps of compounds of Tl, Pb or Bi by 0.4 eV on average, mostly too low, and eight refractive indices were 4% too high."}, "notes": ["Each transition is smeared by 0.1 eV, which limits how well an onset is placed.", "In our tests on five halides of Tl or Pb, HSE06's gap with the coupling was 0.4 to 1.0 eV narrower than the measured one.", "The remaining notes are on the crystal's structure and ground state.", "Nearly all the compounds of Ra from which the hull is built are copies of like elements' compounds, so a missing competing phase is likelier than usual.", "Without spin–orbit coupling, the gap in r²SCAN+rVV10 of a halide of Tl or Pb is typically about 10% too narrow.", "With spin–orbit coupling a gap in r²SCAN+rVV10 is usually too narrow, so it needn't be nearer the real one than the gap without."], "caution": "The crystal's structure or ground state is in some doubt; see the notes after the results.", "values": {"refractive_index_at_long_wavelengths": 2.19, "electronic_permittivity": 4.79, "refractive_index_at_589_nm": 2.32, "abbe_number": 11, "onset_of_direct_absorption_at_1_per_μm_eV": 3.13, "onset_above_band_gap_eV": 0.08, "onset_of_direct_absorption_at_10_per_μm_eV": 3.57, "direct_absorption_at_589_nm_per_μm": 0, "efficiency_of_an_ideal_solar_cell_0.5_μm_thick_by_direct_absorption_percent": 3.3}, "structure": {"cell": {"a": 7.449}, "sites": [["Ra", "1a", 0, 0, 0], ["Pb", "3c", 0, 0.5, 0.5], ["Br", "8g", 0.2579, 0.2579, 0.2579]], "relaxed_in": "r²SCAN+rVV10", "starting_structure": "a guess, made by putting other elements into another crystal's structure, with its cell estimated from like compounds, by learned potentials and a fit to DFT's volumes"}, "ground_state": {"method": "r²SCAN+rVV10", "program": "dft", "energy_above_hull_meV_per_atom": 55, "magnetic_order": "none"}, "notes_on_the_results": {"notes": ["Every transition is moved up by 0.51 eV, which without the coupling would make the least direct gap 3.66 eV, as in HSE06. The coupling narrows r²SCAN's least direct gap by 0.61 eV, to 2.54 eV, which the shift makes 3.05 eV. It narrows r²SCAN's band gap by 0.52 eV, and the same change turns the 3.57 eV in HSE06 into 3.05 eV.", "Up to 10 eV, the mean ε₂, smoothed by 0.1 eV, has peaks of 7.8 at 4.3 eV and 6.7 at 6.1 eV.", "Sunlight (AM1.5G) offers 1.6 mA/cm² above the band gap of 3.05 eV, of which a film 500 nm thick on a mirror, with no reflection at its front, absorbs 1.3. With only the radiative loss of a perfect absorber with that gap, a film's efficiency would be 3.3%.", "Without the coupling, by the same functional and shift, absorption would reach 1 per μm at 3.78 eV, which is 0.21 eV above its band gap of 3.57 eV; the index at 589 nm would be 2.23; the Abbe number would be 15.8; a film's efficiency would be 0.4%.", "The remaining notes are on the crystal's structure and ground state.", "The crystal's relaxation began in space group R-3m with 12 atoms in the primitive cell, and ended within 0.03 Å of the higher symmetry of space group Pm-3m.", "The crystal's strongest bonds, judged by their lengths, formed layers before its relaxation, and now form a three-dimensional network."]}, "run_times": {"this_property": ["r²SCAN single point, 2 runs (12 atoms): 12 s (3×3×3 k-mesh) and 29 s (108 k-points) on 4 vCPUs (Intel Xeon).", "r²SCAN single point with band energies, 2 runs (12 atoms, 3×3×3 k-mesh): 25 s (bands at 13 k-points) and 34 s (bands at 24 k-points) on 4 vCPUs (Intel Xeon).", "HSE06 single point with band energies (12 atoms, 3×3×3 k-mesh, bands at 3 k-points): 22 s on 32 vCPUs (Intel Xeon).", "r²SCAN+SOC single point with band energies (12 atoms, 3×3×3 k-mesh, with a search for the band edges over many further k-points): 1.8 min on 16 vCPUs (AMD EPYC).", "r²SCAN+SOC single point with independent-particle optics (12 atoms, 32 k-points, 2,048-point k-mesh for the optics, 152 empty bands): 36 min on 32 vCPUs (Intel Xeon).", "r²SCAN single point with independent-particle optics (12 atoms, 32 k-points, 2,048-point k-mesh for the optics, 76 empty bands): 80 s on 16 vCPUs (AMD EPYC).", "r²SCAN single point with independent-particle optics (12 atoms, 54 k-points, 76 empty bands, k·p interpolation between the k-points): 19 min on 4 vCPUs (Intel Xeon).", "Together these used 22 vCPU-hours."]}}